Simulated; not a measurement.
{"formula": "Y5Mo2O12", "space_group": "C2/m", "property": "a calculation that gave no result", "of": {"calculation": "a core-hole calculation", "settings": {"element": "O", "functional": "hse06"}}, "method": {"name": "a core-hole calculation in HSE06, for the crystal as relaxed in r²SCAN+U (U = 2.7 eV on Mo)", "program": "dft"}, "notes": ["The remaining notes are on the crystal's structure and ground state.", "r²SCAN+U can choose the wrong magnetic order, or give one to a crystal that really has none."], "caution": "The crystal's structure or ground state is in some doubt; see the notes after the results.", "structure": {"cell": {"a": 12.273, "b": 5.713, "c": 7.51, "beta": 108.03}, "sites": [["Y", "2a", 0, 0, 0], ["Y", "4i", 0.3056, 0, 0.1397], ["Y", "4i", 0.3148, 0, 0.6776], ["Mo", "4h", 0, 0.2171, 0.5], ["O", "4i", 0.0004, 0, 0.2953], ["O", "4i", 0.4993, 0, 0.3188], ["O", "8j", 0.1549, 0.2521, 0.0752], ["O", "8j", 0.1632, 0.2552, 0.5823]], "relaxed_in": "r²SCAN+U (U = 2.7 eV on Mo)", "starting_structure": "a measured one from the Crystallography Open Database"}, "ground_state": {"method": "r²SCAN+U", "program": "dft", "energy_above_hull_meV_per_atom": 0, "magnetic_order": "ferromagnetic", "kind_of_order_is_decided_in_this_method": false}, "notes_on_the_results": {"notes": ["The DFT code gave no binding energy, since with the hole the supercell's moments or occupations changed by more than it allows for a hole.", "The remaining notes are on the crystal's structure and ground state.", "The magnetic order is undecided, since the lowest states are too close to rank with confidence.", "The gap depends on the order: in r²SCAN+U and on the same k-points, another state, with opposed spins and no net moment, has a gap that is 0.05 eV wider.", "Where a spin is spread over several atoms, as here, the gap in r²SCAN+U was mostly from a tenth to nearly all of HSE06's in our tests."]}, "run_times": {"this_calculation": ["HSE06 single point (19 atoms, 36 k-points, spin-polarised): 1.9 min on 16 vCPUs (AMD EPYC).", "PBEsol+U DFPT permittivity and Born charges with their ground state (19 atoms, 135 k-points, 240-point k-mesh for the field's response in a reduced basis, spin-polarised): 5.2 min on 16 vCPUs (AMD EPYC).", "pydefect, image-charge correction: 2 s on 4 vCPUs (Intel Xeon).", "HSE06 ΔSCF core-level binding energy from a ground state and a core-hole run, 3 runs (76 atoms, 9 k-points, spin-polarised): 41 to 71 min each on 32 vCPUs (AMD EPYC), summing to 2.6 h.", "HSE06 ΔSCF core-level binding energy from a ground state and a core-hole run, with its final state rejected (76 atoms, 9 k-points, spin-polarised): 87 min on 32 vCPUs (AMD EPYC).", "Together these used 133 vCPU-hours."]}}